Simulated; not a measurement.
{"material": "amorphous SiO₂/largely crystalline HfO₂ with an oxide layer of 50% Li and 50% Lu", "family": "dipole layers between amorphous silica and largely crystalline hafnia", "design": {"dopant": "Li", "codopant": "Lu", "share": 50}, "added_cations_1e14_per_cm2": {"Li": 3.63, "Lu": 3.63}, "method": "Learned potentials made this structure. NEP89 quenched the two films, and PET-MAD relaxed them, and then, with every mass set to 25 u, melted the middle of the stack at 5000 K, held it at 3200 K for 4.5 ps, cooled it to 1400 K in 9 ps and then to 100 K, and relaxed it. r²SCAN at 500 eV (PAW, Γ point, dipole correction) then relaxed it for up to 12 steps, towards 0.12 eV/Å. Atoms tagged 0 stayed where the potentials put them, and those tagged 2 moved as one body. The undoped stacks' and crystalline oxides' values were calculated beforehand in the DFT code, with the same PAW files. A threshold shift is the vacuum step of a blank, which is the same stack with a layer of HfO₂, less this stack's.", "check_against_measurements": "This method missed its check: for six elements, differences between mean shifts were 0.32 V off, where 0.25 was allowed and predicting no change gives 0.44. That supports a large change's direction, and not its size. The other quantities are unchecked. No measured shift was compared for Li. No measured shift was compared for Lu.", "limits": "There is no silicon channel, gate metal or fixed charge, and the layer was put at the interface by hand. The potentials have no explicit long-range electrostatics. PET-MAD's energies favour large dipoles more than r²SCAN's do, so it probably exaggerates differences between layers. The slab's free faces can set its gap. The melt's height is fixed by an assumed volume for each oxide, which the added thickness mostly repeats.", "note": "This is one small glass. Its step scatters from glass to glass by 0.6 to 1.2 V, depending on the layer, so only the mean of many is a prediction. A state's shares are as the DFT code divides it among the atoms, and another division would give other shares.", "zero_of_the_shifts": "The blank only adds HfO₂ to HfO₂, which should shift nothing, yet its vacuum step lies 0.26 ± 0.05 V from that of the stack with no layer, for an unknown cause. So the zero of these shifts is unsure by about that much, and those from the blank were mostly more negative than the measured ones.", "threshold_shift_of_all_cells_V": {"mean": -0.632, "standard_error": 0.084, "cells": 128, "mean_from_the_stack_with_no_layer": -0.367}, "r2SCAN": {"vacuum_step_hafnia_less_silica_eV": -1.266, "slab_gap_eV": 4.023, "highest_filled_state_shares": {"O": 0.93, "Si": 0.0, "Hf": 0.03, "Lu": 0.04, "Li": 0.0}, "lowest_empty_state_shares": {"O": 0.41, "Si": 0.0, "Hf": 0.58, "Lu": 0.01, "Li": 0.0}, "threshold_shift_V": -0.352, "largest_force_left_eV_per_angstrom": 0.083, "dopants": {"Li": {"effective_coordination_number": 2.56, "oxygen_bond_angstrom": 1.947, "share_of_its_oxygens_on_Si": 0.82, "share_of_its_oxygens_on_Hf": 0.36}, "Lu": {"effective_coordination_number": 5.26, "oxygen_bond_angstrom": 2.185, "share_of_its_oxygens_on_Si": 0.58, "share_of_its_oxygens_on_Hf": 0.58}}, "Si_O_Si_bridges": 41, "oxygens_on_one_Si": 14, "O_O_bonds": 0}, "structure_from_the_learned_potentials": {"cell_angstrom": [10.5, 10.5, 28.0], "elements": "O O O O Si O Si O O O O O Si O O Si Si Si O Si Si O O O Si O Si O O Si O O O Si O O O O O Si Si O O Si O O O O O Si Si O O O O O O Si Si O Si O O O Si Si O O Si O O Si O O Hf Hf O O O O O O O O O Hf Hf O Hf O Hf Hf Hf Hf O O Hf O Hf O O O O O O O O Hf Hf O Hf Hf Hf O O O Hf O O O O O O Hf O Hf O O O O O O Hf Hf O O O Hf O O O O Hf Hf O O Lu O O Lu Li Li O O Lu Li Lu O O Li", "tags": "1011000011011110101110010000111011011111000100010111010000001110010100101121121211222112121112222122121112122222112222212112111112122121111222121111111111111111", "positions_angstrom": [[4.022, 8.354, 10.059], [8.443, 6.073, 7.76], [5.305, 6.036, 10.198], [5.078, 10.41, 11.509], [9.724, 2.888, 8.241], [2.887, 0.908, 7.946], [4.263, 3.494, 6.913], [10.034, 6.24, 5.75], [0.932, 9.169, 9.972], [1.046, 1.096, 11.193], [4.219, 4.968, 6.247], [9.012, 6.49, 10.34], [3.809, 1.687, 9.009], [2.634, 6.155, 10.56], [0.054, 9.346, 12.325], [7.697, 0.242, 5.771], [2.212, 2.192, 11.546], [8.454, 5.959, 6.127], [0.286, 1.33, 14.027], [1.649, 2.235, 14.38], [2.094, 5.334, 11.862], [3.634, 6.554, 8.108], [2.22, 6.694, 5.944], [9.171, 2.004, 9.508], [1.938, 1.7, 6.859], [7.77, 4.581, 5.536], [6.352, 8.117, 6.03], [4.83, 7.526, 5.886], [7.801, 4.156, 10.067], [6.031, 0.525, 10.37], [8.997, 2.511, 12.152], [3.028, 2.708, 6.157], [8.932, 8.82, 8.906], [8.806, 5.381, 9.249], [8.655, 2.882, 7.054], [6.854, 1.835, 10.868], [2.912, 5.74, 13.211], [2.579, 1.515, 15.498], [3.395, 1.77, 10.542], [8.264, 2.648, 10.704], [7.491, 9.409, 8.414], [9.236, 10.458, 5.327], [0.541, 7.594, 7.845], [1.169, 9.974, 11.369], [6.641, 9.567, 5.298], [3.904, 3.24, 8.506], [10.012, 4.357, 8.876], [6.922, 9.795, 9.864], [6.643, 8.289, 7.613], [3.946, 6.729, 9.722], [9.131, 1.712, 13.618], [2.65, 9.613, 11.964], [7.672, 0.173, 7.405], [6.228, 7.103, 15.08], [0.144, 10.117, 7.612], [0.609, 8.67, 5.443], [5.844, 3.1, 6.742], [0.024, 8.908, 8.693], [0.727, 7.261, 6.244], [7.322, 1.73, 5.219], [7.758, 7.128, 14.614], [1.19, 3.733, 14.569], [0.591, 5.637, 12.399], [1.306, 0.767, 5.687], [0.179, 10.134, 5.982], [4.139, 9.05, 11.524], [0.671, 2.4, 7.66], [8.422, 8.541, 15.319], [3.73, 6.478, 6.511], [7.495, 7.1, 5.484], [5.248, 0.991, 9.024], [7.357, 3.101, 6.125], [7.432, 0.114, 16.872], [10.37, 1.802, 19.035], [7.179, 7.114, 22.353], [0.691, 3.747, 18.67], [9.945, 8.948, 19.116], [8.327, 1.865, 22.781], [7.938, 7.26, 13.003], [8.653, 3.616, 20.968], [4.748, 1.881, 19.054], [7.292, 1.892, 18.773], [3.077, 5.361, 22.779], [0.679, 3.612, 20.775], [0.64, 8.864, 22.734], [3.531, 9.066, 17.319], [8.652, 9.042, 17.356], [8.328, 8.863, 22.781], [6.227, 3.671, 18.552], [5.928, 3.617, 20.769], [1.184, 5.754, 14.726], [3.672, 1.899, 17.23], [0.496, 6.977, 18.49], [7.179, 3.615, 22.355], [3.083, 8.868, 22.778], [5.887, 8.866, 22.722], [4.519, 8.867, 21.248], [9.151, 7.167, 17.548], [9.771, 8.865, 21.259], [3.082, 1.865, 22.777], [8.576, 0.192, 13.655], [3.398, 3.615, 20.96], [7.446, 3.689, 16.969], [4.78, 3.663, 17.075], [2.961, 5.862, 15.699], [3.403, 7.115, 20.968], [2.536, 0.416, 18.066], [4.518, 1.867, 21.248], [7.182, 0.114, 22.354], [0.638, 1.866, 22.736], [9.77, 1.866, 21.26], [1.932, 3.613, 22.358], [6.151, 0.225, 18.581], [1.722, 8.514, 17.995], [8.651, 7.118, 20.963], [5.882, 5.366, 22.725], [1.932, 7.115, 22.359], [5.929, 7.113, 20.767], [0.681, 7.118, 20.774], [4.771, 5.316, 19.144], [3.402, 0.118, 20.961], [1.964, 5.563, 18.856], [4.847, 0.205, 16.971], [1.937, 0.114, 22.36], [8.536, 2.495, 14.846], [5.925, 7.131, 18.716], [9.875, 5.269, 19.136], [7.182, 5.629, 18.385], [2.35, 3.355, 17.67], [0.634, 5.369, 22.726], [4.434, 7.157, 17.343], [8.325, 5.368, 22.778], [4.516, 5.364, 21.25], [3.425, 5.213, 17.524], [5.886, 1.868, 22.722], [4.672, 8.998, 19.116], [7.125, 8.804, 18.648], [8.823, 5.2, 17.007], [8.588, 5.84, 15.145], [8.655, 0.115, 20.969], [0.681, 0.114, 20.779], [5.93, 0.114, 20.768], [0.718, 10.494, 18.616], [9.766, 5.368, 21.254], [0.523, 5.873, 16.679], [10.022, 3.542, 17.108], [8.626, 1.96, 16.898], [1.99, 3.762, 11.368], [2.64, 1.935, 13.085], [9.836, 7.262, 12.13], [3.374, 0.043, 14.39], [5.845, 4.365, 9.896], [4.773, 8.065, 12.595], [10.172, 10.364, 16.81], [10.25, 9.556, 14.486], [6.484, 6.984, 11.535], [4.241, 7.172, 14.454], [3.382, 8.924, 15.336], [0.375, 7.543, 14.233], [7.286, 10.162, 14.926]]}, "structure_after_r2SCAN": {"cell_angstrom": [10.5, 10.5, 28.0], "elements": "O O O O Si O Si O O O O O Si O O Si Si Si O Si Si O O O Si O Si O O Si O O O Si O O O O O Si Si O O Si O O O O O Si Si O O O O O O Si Si O Si O O O Si Si O O Si O O Si O O Hf Hf O O O O O O O O O Hf Hf O Hf O Hf Hf Hf Hf O O Hf O Hf O O O O O O O O Hf Hf O Hf Hf Hf O O O Hf O O O O O O Hf O Hf O O O O O O Hf Hf O O O Hf O O O O Hf Hf O O Lu O O Lu Li Li O O Lu Li Lu O O Li", "tags": "1011000011011110101110010000111011011111000100010111010000001110010100101121121211222112121112222122121112122222112222212112111112122121111222121111111111111111", "positions_angstrom": [[3.81, 8.422, 10.05], [8.443, 6.073, 7.76], [5.014, 6.07, 10.348], [4.986, 10.408, 11.493], [9.724, 2.888, 8.241], [2.887, 0.908, 7.946], [4.263, 3.494, 6.913], [10.034, 6.24, 5.75], [0.913, 9.169, 9.977], [0.879, 1.171, 11.02], [4.219, 4.968, 6.247], [8.96, 6.495, 10.266], [3.755, 1.708, 9.035], [2.325, 6.271, 10.456], [-0.13, 9.478, 12.256], [7.697, 0.242, 5.771], [1.989, 2.308, 11.424], [8.454, 5.959, 6.127], [-0.106, 1.386, 13.891], [1.222, 2.317, 14.232], [1.766, 5.434, 11.747], [3.634, 6.554, 8.108], [2.22, 6.694, 5.944], [9.1, 2.015, 9.478], [1.938, 1.7, 6.859], [7.77, 4.581, 5.536], [6.352, 8.117, 6.03], [4.83, 7.526, 5.886], [7.702, 4.178, 9.94], [5.963, 0.501, 10.361], [8.808, 2.649, 12.078], [3.028, 2.708, 6.157], [8.931, 8.838, 8.924], [8.778, 5.362, 9.215], [8.655, 2.882, 7.054], [6.753, 1.845, 10.806], [2.568, 5.816, 13.104], [2.084, 1.542, 15.356], [3.273, 1.873, 10.546], [8.137, 2.685, 10.607], [7.491, 9.409, 8.414], [9.236, 10.458, 5.327], [0.541, 7.594, 7.845], [1.016, 10.072, 11.323], [6.641, 9.567, 5.298], [3.904, 3.24, 8.506], [10.012, 4.357, 8.876], [6.882, 9.796, 9.852], [6.643, 8.289, 7.613], [3.724, 6.785, 9.739], [8.766, 1.765, 13.481], [2.498, 9.794, 11.974], [7.672, 0.173, 7.405], [5.814, 7.127, 14.955], [0.144, 10.117, 7.612], [0.609, 8.67, 5.443], [5.844, 3.1, 6.742], [0.024, 8.908, 8.693], [0.727, 7.261, 6.244], [7.322, 1.73, 5.219], [7.328, 7.207, 14.433], [0.735, 3.801, 14.433], [0.258, 5.742, 12.292], [1.306, 0.767, 5.687], [0.179, 10.134, 5.982], [3.942, 9.129, 11.51], [0.671, 2.4, 7.66], [7.941, 8.636, 15.124], [3.73, 6.478, 6.511], [7.495, 7.1, 5.484], [5.154, 0.948, 9.037], [7.357, 3.101, 6.125], [6.846, 0.178, 16.672], [9.729, 1.87, 18.83], [6.544, 7.186, 22.158], [0.084, 3.822, 18.482], [9.322, 9.027, 18.924], [7.692, 1.937, 22.586], [7.533, 7.36, 12.831], [8.018, 3.688, 20.773], [4.142, 1.945, 18.892], [6.677, 1.959, 18.594], [2.441, 5.433, 22.584], [0.044, 3.684, 20.58], [0.005, 8.936, 22.539], [2.924, 9.144, 17.147], [8.056, 9.114, 17.16], [7.693, 8.935, 22.586], [5.635, 3.754, 18.356], [5.292, 3.689, 20.574], [0.662, 5.817, 14.582], [3.092, 1.964, 17.089], [-0.118, 7.051, 18.305], [6.544, 3.686, 22.16], [2.447, 8.94, 22.583], [5.251, 8.938, 22.528], [3.883, 8.939, 21.053], [8.537, 7.234, 17.351], [9.135, 8.937, 21.064], [2.446, 1.937, 22.582], [8.211, 0.245, 13.416], [2.763, 3.686, 20.765], [6.856, 3.752, 16.773], [4.186, 3.73, 16.903], [2.382, 5.939, 15.578], [2.768, 7.187, 20.773], [1.936, 0.483, 17.912], [3.883, 1.938, 21.053], [6.547, 0.185, 22.16], [0.002, 1.938, 22.541], [9.135, 1.938, 21.065], [1.297, 3.685, 22.163], [5.553, 0.285, 18.399], [1.098, 8.588, 17.79], [8.016, 7.19, 20.768], [5.246, 5.437, 22.53], [1.297, 7.186, 22.164], [5.294, 7.185, 20.572], [0.046, 7.189, 20.579], [4.161, 5.404, 18.956], [2.766, 0.189, 20.766], [1.351, 5.639, 18.69], [4.255, 0.268, 16.816], [1.301, 0.186, 22.165], [8.073, 2.479, 14.698], [5.33, 7.202, 18.518], [9.255, 5.338, 18.938], [6.577, 5.69, 18.209], [1.762, 3.411, 17.528], [-0.001, 5.441, 22.532], [3.872, 7.24, 17.111], [7.689, 5.439, 22.583], [3.88, 5.436, 21.055], [2.816, 5.26, 17.38], [5.251, 1.939, 22.527], [4.054, 9.05, 18.93], [6.518, 8.865, 18.444], [8.234, 5.265, 16.813], [8.15, 5.896, 14.931], [8.019, 0.186, 20.774], [0.045, 0.186, 20.584], [5.294, 0.186, 20.573], [0.115, 10.566, 18.438], [9.131, 5.44, 21.059], [-0.057, 5.934, 16.52], [9.443, 3.623, 16.915], [8.062, 2.014, 16.77], [1.704, 3.865, 11.219], [2.29, 2.075, 12.995], [9.5, 7.423, 12.034], [2.891, 0.091, 14.167], [5.739, 4.502, 9.942], [4.464, 8.106, 12.6], [9.592, 10.458, 16.632], [9.83, 9.656, 14.404], [5.928, 7.052, 11.747], [3.778, 7.207, 14.43], [2.824, 8.994, 15.169], [-0.107, 7.632, 14.121], [6.852, 10.276, 14.655]]}, "run_times": ["melt and quench of 2 cells with the learned potential PET-MAD, 64 runs (160 atoms): 1,886 to 5,383 s each on 4 vCPUs (AMD EPYC, Intel Xeon).", "r²SCAN relaxation, 128 runs (160 atoms): 102 to 1,441 s each on 16 vCPUs (AMD EPYC, Intel Xeon).", "HSE06 single point, 4 runs (160 atoms): 375 to 519 s each on 16 vCPUs (AMD EPYC)."]}